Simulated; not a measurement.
{"material": "Be₅Au on AlN(000-1)", "family": "contacts to nitride semiconductors", "design": {"semiconductor": "AlN", "face": "(000-1)", "contact": "Be5Au"}, "name": "Be₅Au on AlN(000-1)", "semiconductor": "AlN", "semiconductor_face": "(000-1)", "contact": "Be5Au", "contact_structure": "relaxed from COD 1510596", "contact_space_group": "F-43m", "spin": "none, so any magnetic order is left out", "terminating_element": null, "segregated_element": null, "method": "Periodic cells of alternating semiconductor and contact, each with two interfaces and its own orientation of the contact, which takes the strain. The learned potential PET-MAD chose each cell's endings and arrangement. Our DFT code then relaxed all but the semiconductor's middle in r²SCAN (PAW, 480 eV). A barrier joins r²SCAN's Fermi level to the bulk's HSE06 band edges through the electrostatic potential in that middle, with spin–orbit coupling in the valence edge. It is the named face's, and the interface energy is the mean of that face's and the opposite one's. The interface energy is against the bulk semiconductor and the strained contact, whose strain energy is the learned potential's, at the chemical potentials given, which are in the middle of any range that is left free, and against the pure element for any added atoms. That with no reservoir has each cell at the potentials that favour it least, of those that the two crystals allow. A relaxation has settled once its forces are under 0.12 eV/Å and the next step promises under 0.03 eV, or once they are under 0.35 eV/Å and two steps have gained under 0.03 eV.", "check_against_measurements": {"summary": "This method failed its comparison with measurements on such contacts. Against published electron barriers of 13 contacts on GaN and AlN, it was 1.16 eV off (root mean square), though studies of n-type and p-type layers differ by more than that among themselves. Within one study, the difference between two contacts was 1.00 eV off, which is worse than the 0.42 eV of predicting none. AlGaN₂, BN, most compounds and interface energies are unchecked. That comparison came before the search was made to favour stoichiometric faces, and a rerun of most of its cases was still worse than predicting none. The calculated gaps of GaN and AlN are 3.15 and 5.61 eV, against a measured 3.43 (Liu et al., MRS Proceedings) and 6.02 (Physical Review B 82, 075208, 2010). So these values are this method's, and aren't known to be a real contact's.", "properties": {}}, "notes": ["with one cell, the barrier is that of the arrangement found, and another search could give a different one", "on this polar face the barrier is rough, as the potential's slope in the semiconductor's middle is followed in a straight line to the face", "every interface is clean and at 0 K; the search lets the outer 3 to 4 Å of each crystal mix, which for a reactive metal can take up most or all of the contact, as that may be only 11 Å thick", "the search is short and can miss the lowest arrangement, and the barriers have no image lowering or band bending", "the k-mesh is shifted to leave out the zone's centre, so states at a band's very edge aren't sampled; a negative barrier means that the Fermi level lies in the band, and its size is rough", "VASP supplied the band edges' small steps from the k-mesh to the true extrema, and the spin–orbit shift", "in choosing the cells, any more or less N than a stoichiometric face has was priced at whichever end of the semiconductor's range of chemical potentials favours it least", "the search could add or remove outer atoms, so the element that meets the contact needn't be the one that usually ends this face"], "electron_barrier_eV": 1.95, "hole_barrier_eV": 3.66, "hse06_band_gap_eV": 5.61, "interface_energy_J_per_m2": 1.05, "interface_energy_with_no_reservoir_J_per_m2": 1.09, "values_are": "means over the cells", "cells_without_a_result": 0, "barrier_standard_error_eV": 0.27, "barrier_standard_error_is": "from the 0.27 eV by which such a contact's cells usually scatter", "chemical_potentials_against_the_elements_eV": {"Al": -1.63, "N": -1.63, "Be": -0.05, "Au": -0.27}, "cells": [{"contact_face": "(111)", "contact_strains_percent": [-4.7, -4.7], "area_angstrom2": 58.5, "formula": "Al63Au16Be75N63", "electron_barrier_eV": 1.95, "hole_barrier_eV": 3.66, "interface_energy_J_per_m2": 1.05, "rough_electron_barrier_at_the_opposite_face_eV": 3.0, "k_mesh": [4, 4, 1], "largest_force_eV_per_angstrom": 0.027, "relaxation_settled": true, "thickest_mixed_layer_angstrom": 0.0, "contact_atoms": 91, "contact_atoms_over_3.6_angstrom_from_the_semiconductors": 66, "structure_from_the_learned_potential": {"lattice_angstrom": [[6.212, 5.38, 0.0], [-7.765, 2.69, 0.0], [2.285, -0.603, 37.491]], "species": ["Be", "Be", "Be", "Be", "Be", "Be", "Be", "Be", "Be", "Be", "Be", "Be", "Be", "Be", "Be", "Be", "Be", "Be", "Be", "Be", "Au", "Au", "Au", "Au", "Al", "Al", "Al", "Al", "Al", "Al", "Al", "N", "N", "N", "N", "N", "N", "N", "Al", "Al", "Al", "Al", "Al", "Al", "Al", "N", "N", "N", "N", "N", "N", "N", "Al", "Al", "Al", "Al", "Al", "Al", "Al", "N", "N", "N", "N", "N", "N", "N", "Al", "Al", "Al", "Al", "Al", "Al", "Al", "N", "N", "N", "N", "N", "N", "N", "Al", "Al", "Al", "Al", "Al", "Al", "Al", "N", "N", "N", "N", "N", "N", "N", "Al", "Al", "Al", "Al", "Al", "Al", "Al", "N", "N", "N", "N", "N", "N", "N", "Al", "Al", "Al", "Al", "Al", "Al", "Al", "N", "N", "N", "N", "N", "N", "N", "Al", "Al", "Al", "Al", "Al", "Al", "Al", "N", "N", "N", "N", "N", "N", "N", "Al", "Al", "Al", "Al", "Al", "Al", "Al", "N", "N", "N", "N", "N", "N", "N", "Be", "Be", "Be", "Be", "Be", "Be", "Be", "Be", "Be", "Be", "Be", "Be", "Be", "Be", "Be", "Au", "Au", "Au", "Au", "Be", "Be", "Be", "Be", "Be", "Be", "Be", "Be", "Be", "Be", "Be", "Be", "Be", "Be", "Be", "Be", "Be", "Be", "Be", "Be", "Au", "Au", "Au", "Au", "Be", "Be", "Be", "Be", "Be", "Be", "Be", "Be", "Be", "Be", "Be", "Be", "Be", "Be", "Be", "Be", "Be", "Be", "Be", "Be", "Au", "Au", "Au", "Au"], "cartesian_positions_angstrom": [[-2.318, 4.473, -14.819], [-2.705, 6.518, -14.815], [-4.284, 5.161, -14.816], [1.558, 3.136, -14.781], [-1.932, 2.475, -14.781], [-1.168, 7.852, -14.779], [1.167, 5.171, -14.769], [0.792, 7.173, -14.772], [2.71, 6.498, -14.77], [4.669, 5.829, -14.768], [-5.819, 3.821, -14.767], [-0.391, 3.812, -14.766], [0.004, 1.796, -13.38], [-3.907, 3.136, -13.349], [-0.752, 5.81, -13.348], [3.12, 4.513, -13.346], [2.341, 2.259, -12.916], [-1.565, 3.59, -12.915], [5.446, 4.922, -12.914], [1.556, 6.28, -12.842], [-3.101, 5.381, -12.719], [-2.341, 1.361, -12.585], [-6.212, 2.674, -12.584], [0.798, 4.041, -12.583], [-4.713, 2.69, -10.284], [3.134, 5.427, -10.288], [0.028, 5.33, -10.282], [-1.593, 2.643, -10.264], [1.534, 2.747, -10.266], [-7.704, 2.677, -10.267], [-3.105, 5.38, -10.233], [3.1, 3.629, -9.694], [-3.138, 3.558, -9.693], [-1.512, 6.26, -9.693], [1.554, 6.276, -9.682], [-6.207, 3.646, -9.641], [-0.053, 3.558, -9.64], [-1.502, 0.862, -9.642], [-3.115, 3.575, -7.757], [3.102, 3.6, -7.758], [-1.538, 6.274, -7.757], [1.553, 6.276, -7.749], [-6.21, 3.603, -7.728], [-0.015, 3.579, -7.728], [-1.539, 0.887, -7.729], [-3.105, 5.379, -7.206], [0.004, 5.376, -7.176], [-4.663, 2.688, -7.176], [3.107, 5.384, -7.177], [1.555, 2.703, -7.17], [-1.541, 8.062, -7.17], [-1.565, 2.683, -7.17], [-4.658, 2.689, -5.264], [-3.105, 5.38, -5.277], [-1.556, 2.689, -5.26], [0.001, 5.38, -5.264], [0.003, -0.004, -5.26], [1.555, 2.694, -5.26], [3.106, 5.38, -5.264], [-6.211, 3.587, -4.688], [3.11, 3.586, -4.69], [-3.108, 3.589, -4.69], [-1.554, 6.272, -4.69], [-1.552, 0.894, -4.688], [-0.002, 3.586, -4.688], [1.553, 6.276, -4.687], [-6.212, 3.586, -2.781], [3.106, 3.586, -2.781], [-3.106, 3.586, -2.781], [-1.553, 6.276, -2.781], [-1.553, 0.897, -2.781], [0.0, 3.586, -2.781], [1.553, 6.276, -2.781], [-4.659, 2.69, -2.193], [-3.106, 5.38, -2.193], [-1.553, 2.69, -2.193], [0.0, 5.38, -2.193], [0.0, 0.0, -2.193], [1.553, 2.69, -2.193], [3.106, 5.38, -2.193], [-4.659, 2.69, -0.294], [-3.106, 5.38, -0.294], [-1.553, 2.69, -0.294], [0.0, 5.38, -0.294], [0.0, 0.0, -0.294], [1.553, 2.69, -0.294], [3.106, 5.38, -0.294], [-6.212, 3.586, 0.294], [3.106, 3.586, 0.294], [-3.106, 3.586, 0.294], [-1.553, 6.276, 0.294], [-1.553, 0.897, 0.294], [0.0, 3.586, 0.294], [1.553, 6.276, 0.294], [-6.212, 3.586, 2.193], [3.106, 3.586, 2.193], [-3.106, 3.586, 2.193], [-1.553, 6.276, 2.193], [-1.553, 0.897, 2.193], [0.0, 3.586, 2.193], [1.553, 6.276, 2.193], [-4.659, 2.69, 2.781], [-3.106, 5.38, 2.781], [-1.553, 2.69, 2.781], [0.0, 5.38, 2.781], [0.0, 0.0, 2.781], [1.553, 2.69, 2.781], [3.106, 5.38, 2.781], [-4.658, 2.693, 4.673], [-3.108, 5.381, 4.67], [-1.552, 2.691, 4.674], [0.0, 5.379, 4.674], [0.0, -0.001, 4.674], [1.556, 2.69, 4.669], [3.105, 5.377, 4.672], [-6.213, 3.59, 5.282], [3.105, 3.584, 5.294], [-3.106, 3.592, 5.282], [-1.557, 6.272, 5.283], [-1.556, 0.895, 5.274], [0.006, 3.583, 5.28], [1.554, 6.277, 5.277], [-1.558, 0.893, 7.153], [1.557, 6.28, 7.158], [0.013, 3.581, 7.163], [-3.109, 3.601, 7.166], [-1.563, 6.266, 7.168], [-6.213, 3.597, 7.165], [3.104, 3.581, 7.185], [-1.553, 2.692, 7.754], [-1.553, 8.064, 7.759], [0.005, 5.377, 7.761], [-4.661, 2.698, 7.769], [3.105, 5.377, 7.789], [-3.115, 5.382, 7.836], [1.556, 2.69, 7.834], [-1.549, 2.69, 9.614], [-1.554, 8.053, 9.621], [0.017, 5.374, 9.624], [-4.667, 2.703, 9.637], [3.112, 5.386, 9.668], [-3.123, 5.382, 9.745], [1.555, 2.696, 9.741], [-1.527, 0.896, 10.22], [1.56, 6.3, 10.229], [-1.53, 6.259, 10.252], [-3.113, 3.559, 10.269], [-0.022, 3.603, 10.265], [-6.234, 3.566, 10.278], [3.097, 3.617, 10.378], [-1.495, 1.068, 11.807], [-2.902, 3.266, 11.821], [-1.24, 6.304, 11.812], [-6.331, 3.227, 11.835], [-0.285, 3.54, 11.845], [1.442, 6.369, 11.825], [3.029, 3.954, 11.972], [-1.576, 2.571, 13.378], [-0.013, 7.051, 13.432], [1.528, 5.098, 13.502], [-2.477, 6.609, 13.559], [3.758, 5.615, 13.565], [-5.407, 3.94, 13.639], [0.817, 2.949, 13.639], [-3.164, 4.405, 13.68], [-0.048, 0.753, 13.988], [-0.823, 4.812, 13.981], [-3.914, 2.108, 14.003], [3.069, 3.416, 14.259], [-2.356, 3.435, 15.458], [1.498, 2.08, 15.526], [0.739, 6.129, 15.423], [4.636, 4.797, 15.491], [-1.977, 1.436, 15.418], [-5.861, 2.764, 15.468], [1.106, 4.122, 15.491], [-2.733, 5.456, 15.518], [-0.442, 2.77, 15.445], [-4.308, 4.093, 15.534], [2.667, 5.475, 15.484], [-1.206, 6.807, 15.438], [-3.923, 2.089, 16.859], [-0.038, 0.743, 16.859], [-0.81, 4.786, 16.853], [3.067, 3.439, 16.898], [-1.593, 2.539, 17.253], [-5.481, 3.872, 17.309], [1.5, 5.244, 17.28], [-2.355, 6.583, 17.292], [-0.039, 7.026, 17.687], [3.842, 5.68, 17.693], [-3.145, 4.334, 17.711], [0.736, 2.987, 17.705], [-4.699, 2.985, 19.109], [-0.815, 1.641, 19.088], [-1.588, 5.68, 19.093], [2.291, 4.333, 19.096], [1.902, 6.356, 19.095], [5.787, 5.011, 19.099], [-1.203, 3.666, 19.083], [2.679, 2.319, 19.109], [-2.764, 2.316, 19.089], [1.12, 0.97, 19.11], [0.342, 5.01, 19.089], [4.227, 3.664, 19.102], [-0.037, 7.02, 20.537], [3.844, 5.677, 20.522], [-3.143, 4.335, 20.523], [0.736, 2.988, 20.522], [-3.922, 2.091, 20.888], [-0.043, 0.746, 20.888], [-0.817, 4.783, 20.865], [3.063, 3.44, 20.889], [-2.372, 6.577, 21.299], [1.517, 5.228, 21.297], [-5.476, 3.885, 21.306], [-1.595, 2.537, 21.292]]}, "structure_relaxed_in_r2scan": {"lattice_angstrom": [[6.212, 5.38, 0.0], [-7.765, 2.69, 0.0], [2.311, -0.59, 37.471]], "species": ["Be", "Be", "Be", "Be", "Be", "Be", "Be", "Be", "Be", "Be", "Be", "Be", "Be", "Be", "Be", "Be", "Be", "Be", "Be", "Be", "Au", "Au", "Au", "Au", "Al", "Al", "Al", "Al", "Al", "Al", "Al", "N", "N", "N", "N", "N", "N", "N", "Al", "Al", "Al", "Al", "Al", "Al", "Al", "N", "N", "N", "N", "N", "N", "N", "Al", "Al", "Al", "Al", "Al", "Al", "Al", "N", "N", "N", "N", "N", "N", "N", "Al", "Al", "Al", "Al", "Al", "Al", "Al", "N", "N", "N", "N", "N", "N", "N", "Al", "Al", "Al", "Al", "Al", "Al", "Al", "N", "N", "N", "N", "N", "N", "N", "Al", "Al", "Al", "Al", "Al", "Al", "Al", "N", "N", "N", "N", "N", "N", "N", "Al", "Al", "Al", "Al", "Al", "Al", "Al", "N", "N", "N", "N", "N", "N", "N", "Al", "Al", "Al", "Al", "Al", "Al", "Al", "N", "N", "N", "N", "N", "N", "N", "Al", "Al", "Al", "Al", "Al", "Al", "Al", "N", "N", "N", "N", "N", "N", "N", "Be", "Be", "Be", "Be", "Be", "Be", "Be", "Be", "Be", "Be", "Be", "Be", "Be", "Be", "Be", "Au", "Au", "Au", "Au", "Be", "Be", "Be", "Be", "Be", "Be", "Be", "Be", "Be", "Be", "Be", "Be", "Be", "Be", "Be", "Be", "Be", "Be", "Be", "Be", "Au", "Au", "Au", "Au", "Be", "Be", "Be", "Be", "Be", "Be", "Be", "Be", "Be", "Be", "Be", "Be", "Be", "Be", "Be", "Be", "Be", "Be", "Be", "Be", "Au", "Au", "Au", "Au"], "cartesian_positions_angstrom": [[-2.326, 4.472, -14.813], [-2.711, 6.509, -14.809], [-4.289, 5.155, -14.809], [1.548, 3.132, -14.764], [-1.944, 2.47, -14.777], [-1.175, 7.843, -14.772], [1.162, 5.163, -14.77], [0.776, 7.164, -14.773], [2.706, 6.499, -14.772], [4.662, 5.83, -14.761], [-5.834, 3.815, -14.756], [-0.395, 3.806, -14.764], [0.016, 1.793, -13.406], [-3.893, 3.146, -13.407], [-0.755, 5.805, -13.392], [3.131, 4.508, -13.384], [2.335, 2.251, -12.89], [-1.584, 3.587, -12.896], [5.433, 4.915, -12.888], [1.545, 6.277, -12.833], [-3.098, 5.382, -12.763], [-2.341, 1.36, -12.626], [-6.208, 2.666, -12.625], [0.802, 4.045, -12.621], [-4.737, 2.69, -10.302], [3.149, 5.447, -10.305], [0.04, 5.315, -10.308], [-1.607, 2.627, -10.277], [1.526, 2.766, -10.276], [-7.684, 2.676, -10.271], [-3.104, 5.379, -10.283], [3.106, 3.64, -9.7], [-3.153, 3.559, -9.698], [-1.505, 6.25, -9.697], [1.555, 6.276, -9.679], [-6.208, 3.664, -9.624], [-0.069, 3.552, -9.629], [-1.487, 0.856, -9.624], [-3.12, 3.576, -7.785], [3.105, 3.605, -7.786], [-1.536, 6.269, -7.785], [1.554, 6.276, -7.771], [-6.21, 3.608, -7.74], [-0.019, 3.578, -7.744], [-1.534, 0.885, -7.74], [-3.106, 5.38, -7.2], [0.006, 5.375, -7.17], [-4.664, 2.688, -7.169], [3.108, 5.386, -7.169], [1.556, 2.71, -7.161], [-1.537, 8.057, -7.16], [-1.57, 2.684, -7.161], [-4.658, 2.689, -5.273], [-3.106, 5.38, -5.288], [-1.559, 2.69, -5.268], [0.001, 5.38, -5.273], [0.004, -0.006, -5.267], [1.556, 2.697, -5.268], [3.106, 5.38, -5.273], [-6.21, 3.589, -4.677], [3.111, 3.588, -4.678], [-3.109, 3.59, -4.678], [-1.554, 6.272, -4.678], [-1.551, 0.895, -4.677], [-0.002, 3.586, -4.677], [1.553, 6.276, -4.676], [-6.212, 3.586, -2.781], [3.106, 3.586, -2.781], [-3.106, 3.586, -2.781], [-1.553, 6.276, -2.781], [-1.553, 0.897, -2.781], [0.0, 3.586, -2.781], [1.553, 6.276, -2.781], [-4.659, 2.69, -2.193], [-3.106, 5.38, -2.193], [-1.553, 2.69, -2.193], [0.0, 5.38, -2.193], [0.0, 0.0, -2.193], [1.553, 2.69, -2.193], [3.106, 5.38, -2.193], [-4.659, 2.69, -0.294], [-3.106, 5.38, -0.294], [-1.553, 2.69, -0.294], [0.0, 5.38, -0.294], [0.0, 0.0, -0.294], [1.553, 2.69, -0.294], [3.106, 5.38, -0.294], [-6.212, 3.586, 0.294], [3.106, 3.586, 0.294], [-3.106, 3.586, 0.294], [-1.553, 6.276, 0.294], [-1.553, 0.897, 0.294], [0.0, 3.586, 0.294], [1.553, 6.276, 0.294], [-6.212, 3.586, 2.193], [3.106, 3.586, 2.193], [-3.106, 3.586, 2.193], [-1.553, 6.276, 2.193], [-1.553, 0.897, 2.193], [0.0, 3.586, 2.193], [1.553, 6.276, 2.193], [-4.659, 2.69, 2.781], [-3.106, 5.38, 2.781], [-1.553, 2.69, 2.781], [0.0, 5.38, 2.781], [0.0, 0.0, 2.781], [1.553, 2.69, 2.781], [3.106, 5.38, 2.781], [-4.659, 2.691, 4.679], [-3.109, 5.38, 4.676], [-1.553, 2.689, 4.68], [-0.0, 5.376, 4.68], [-0.001, -0.003, 4.68], [1.555, 2.688, 4.675], [3.104, 5.375, 4.678], [-6.214, 3.589, 5.274], [3.104, 3.582, 5.287], [-3.106, 3.591, 5.273], [-1.558, 6.27, 5.275], [-1.557, 0.893, 5.268], [0.006, 3.58, 5.273], [1.554, 6.276, 5.27], [-1.561, 0.889, 7.162], [1.557, 6.274, 7.165], [0.012, 3.575, 7.169], [-3.109, 3.598, 7.169], [-1.563, 6.262, 7.172], [-6.214, 3.594, 7.17], [3.103, 3.578, 7.192], [-1.555, 2.688, 7.736], [-1.555, 8.061, 7.739], [0.004, 5.371, 7.741], [-4.661, 2.694, 7.746], [3.104, 5.373, 7.778], [-3.115, 5.378, 7.813], [1.556, 2.686, 7.818], [-1.555, 2.685, 9.617], [-1.558, 8.043, 9.618], [0.016, 5.367, 9.622], [-4.671, 2.7, 9.63], [3.108, 5.382, 9.683], [-3.12, 5.374, 9.746], [1.551, 2.688, 9.752], [-1.527, 0.893, 10.198], [1.553, 6.298, 10.206], [-1.528, 6.254, 10.226], [-3.117, 3.552, 10.247], [-0.028, 3.595, 10.245], [-6.236, 3.555, 10.256], [3.101, 3.611, 10.363], [-1.509, 1.137, 11.78], [-2.878, 3.255, 11.809], [-1.174, 6.346, 11.785], [-6.313, 3.149, 11.807], [-0.333, 3.498, 11.822], [1.308, 6.414, 11.791], [3.092, 3.907, 11.968], [-1.58, 2.572, 13.367], [-0.018, 7.052, 13.397], [1.524, 5.137, 13.497], [-2.46, 6.611, 13.542], [3.776, 5.632, 13.547], [-5.406, 3.94, 13.61], [0.798, 2.962, 13.615], [-3.164, 4.399, 13.666], [-0.038, 0.762, 13.964], [-0.828, 4.81, 13.95], [-3.922, 2.1, 13.982], [3.061, 3.426, 14.207], [-2.373, 3.438, 15.439], [1.499, 2.078, 15.479], [0.721, 6.121, 15.403], [4.636, 4.801, 15.452], [-1.987, 1.439, 15.408], [-5.865, 2.773, 15.439], [1.097, 4.128, 15.45], [-2.739, 5.463, 15.473], [-0.443, 2.769, 15.425], [-4.315, 4.1, 15.497], [2.657, 5.476, 15.44], [-1.215, 6.811, 15.414], [-3.932, 2.097, 16.79], [-0.048, 0.748, 16.821], [-0.809, 4.797, 16.816], [3.062, 3.438, 16.858], [-1.587, 2.544, 17.245], [-5.471, 3.882, 17.288], [1.512, 5.246, 17.254], [-2.346, 6.589, 17.271], [-0.017, 7.034, 17.661], [3.846, 5.688, 17.649], [-3.132, 4.338, 17.671], [0.746, 2.992, 17.664], [-4.695, 2.994, 19.092], [-0.804, 1.65, 19.063], [-1.575, 5.686, 19.063], [2.303, 4.338, 19.05], [1.906, 6.356, 19.073], [5.801, 5.014, 19.073], [-1.19, 3.672, 19.048], [2.692, 2.321, 19.072], [-2.747, 2.322, 19.06], [1.131, 0.97, 19.072], [0.355, 5.014, 19.049], [4.24, 3.669, 19.058], [-0.026, 7.031, 20.525], [3.858, 5.683, 20.517], [-3.128, 4.345, 20.5], [0.755, 2.995, 20.518], [-3.917, 2.098, 20.849], [-0.035, 0.746, 20.851], [-0.812, 4.788, 20.827], [3.076, 3.444, 20.845], [-2.362, 6.586, 21.282], [1.537, 5.237, 21.272], [-5.458, 3.892, 21.286], [-1.584, 2.542, 21.269]]}}], "run_times": ["structure search with the learned potential PET-MAD (217 atoms): 1,627 s on 16 vCPUs (AMD EPYC).", "r²SCAN relaxation in our DFT code (217 atoms): 251 s on 16 vCPUs (Intel Xeon).", "r²SCAN single point in our DFT code (217 atoms): 985 s on 16 vCPUs (Intel Xeon)."]}